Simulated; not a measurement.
{"formula": "SrCu4Ge2", "space_group": "Cmmm", "property": "relaxed structure and formation energy", "method": {"name": "r²SCAN", "program": "dft", "known_error": "On alloys and other crystals with few anions or none in our tests, it missed measured formation enthalpies by 0.05 eV per atom and volumes by 1.5% on average. Its competing phases and elements may have used any of our builds. Put on one zero, their energies agreed within 0.13 meV per atom in nine of ten, but about one magnetic run in fifty ended in another state."}, "notes": ["A learned potential took the relaxation's first steps, and DFT finished it. No distortion of lower symmetry was looked for, except any that an order of spins or orbitals brings, so the crystal may be unstable against one.", "The hull is built from a list of measured and predicted phases of these elements, in the same method. Most of those were relaxed by a learned potential and then loosely by DFT, which in a few left the potential's cell as it was.", "In our tests the cohesive energies of 22 transition metals missed by 0.4 eV per atom on average, and a compound carries its elements' errors in proportion.", "The states at the Fermi level are averaged over about 0.1 eV.", "A label such as Cu1 counts that element's sites, in the structure's order.", "The formation energy is relative to fcc Sr (ferromagnetic in r²SCAN, unlike the real metal; the moments lower that metal by about 8 meV per Sr atom), fcc Cu and diamond Ge.", "Our list of phases has no other structure of this formula, so none was compared."], "values": {"formation_energy_eV_per_atom": -0.224, "energy_above_hull_meV_per_atom": 64, "cohesive_energy_eV_per_atom": 3.81, "band_gap_eV": 0.0, "states_at_fermi_level_per_eV_per_atom": 0.32, "unenhanced_sommerfeld_coefficient_mJ_per_K2_per_mol_of_atoms": 0.76, "density_g_per_cm3": 6.95, "volume_Å3_per_atom": 16.62, "magnetic_order": "none", "dimensions_of_bonding": 3, "is_polar": false, "nearest_neighbours_Å": {"Cu–Ge": 2.41, "Sr–Ge": 3.27}, "neighbours": {"Sr": "8 Ge at 3.27 Å and 8 Cu (4 at 3.33 and 4 at 3.34 Å)", "Cu1": "2 Ge at 2.43 Å, 8 Cu (2 at 2.54, 2 at 2.55 and 4 at 2.96 Å) and 2 Sr at 3.33 Å", "Cu2": "3 Ge (2 at 2.41 and 1 at 2.66 Å), 8 Cu (2 at 2.54, 2 at 2.55 and 4 at 2.96 Å) and 2 Sr at 3.34 Å", "Ge": "5 Cu (2 at 2.41, 2 at 2.43 and 1 at 2.66 Å), 1 Ge at 2.76 Å and 4 Sr at 3.27 Å"}, "lowest_mixture_of_other_formulas": [{"formula": "SrCu2Ge2", "space_group": "I4/mmm", "share_of_atoms": 0.714, "formation_energy_eV_per_atom": -0.403, "structure_is_from": "the Materials Project"}, {"formula": "Cu", "share_of_atoms": 0.286}], "energy_above_that_mixture_meV_per_atom": 64}, "structure": {"cell": {"a": 4.174, "b": 13.263, "c": 4.203}, "sites": [["Sr", "2a", 0, 0, 0], ["Cu", "4i", 0, 0.3044, 0], ["Cu", "4j", 0, 0.1953, 0.5], ["Ge", "4j", 0, 0.3961, 0.5]], "relaxed_in": "r²SCAN", "before_relaxation": {"source": "a calculated one from the Alexandria database", "space_group": "Cmmm", "cell": {"a": 4.233, "b": 13.234, "c": 4.269}, "sites": [["Sr", "2a", 0, 0, 0], ["Cu", "4i", 0, 0.3053, 0], ["Cu", "4j", 0, 0.1949, 0.5], ["Ge", "4j", 0, 0.3984, 0.5]]}}, "notes_on_the_results": {"notes": ["No lower state came from starting with parallel spins."]}, "run_times": {"relaxation_and_ground_state": ["The learned potential PET-MAD, first guess at the structure, which DFT may not use (7 atoms): 15 s on 4 vCPUs (AMD EPYC).", "r²SCAN single point, 5 runs (7 atoms): from 8 s (270 k-points, light settings) to 26 s (768 k-points) on 4 vCPUs (AMD EPYC), summing to 69 s.", "r²SCAN relaxation (7 atoms, 336 k-points, 5 steps): 8 s on 16 vCPUs (AMD EPYC).", "r²SCAN single point with band energies (7 atoms, 400 k-points, bands at 302 k-points): 10 s on 16 vCPUs (AMD EPYC).", "Together these used 10 vCPU-minutes."]}}